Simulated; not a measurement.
{"formula": "Y3Ni4Ge4", "space_group": "Immm", "property": "optical response and colour of a metal", "method": {"name": "r²SCAN", "program": "dft", "known_error": "In our tests on 21 metals, its reflectance near 633 nm missed the measured one by 4 percentage points in the median, but by 19 to 28 in copper, TiN and AuAl₂, and in an earlier test by 38 in VN."}, "notes": ["The spectrum is that of independent particles, without local fields or spin–orbit coupling. The free electrons' damping isn't calculated, but taken as 0.1 eV. The transitions between bands are smeared by 0.1 eV, and their lifetimes, which would smooth peaks and dips, are left out.", "A reflectance is a flat surface's at normal incidence, and the colour is that of its mirror reflection in daylight. They and ε are means over polarisations. The film is free-standing and has that mean ε, and the sunlight is AM1.5G. The sphere is far smaller than the wavelength, and a value for a range is a mean over photon energy.", "The lowest plasmon is taken as the first energy at which ε₁ rises through zero with an ε₂ under 2, or under 5 if that zero is sharp. The strongest peak of energy loss can lie far higher. Over 8 eV ε₁ often grazes zero, so the plasmon can be many eV wide, and another zero could have counted. Its energy hasn't been tested against measurement."], "values": {"unscreened_plasma_energy_of_free_electrons_eV": 2.7, "least_unscreened_plasma_energy_over_polarisations_eV": 2.4, "polarisation_of_plasmon_and_onset": "along a", "lowest_plasmon_eV": 16.19, "interband_onset_eV": null, "reflectance_percent": {"450 nm": 47, "550 nm": 43, "633 nm": 48, "650 nm": 49}, "permittivity_at_633_nm": {"ε1": 4.5, "ε2": 17}, "interband_ε2": {"0.5 eV": 29, "0.75 eV": 23, "1 eV": 25, "1.25 eV": 21, "1.5 eV": 17, "2 eV": 16, "3 eV": 14, "5 eV": 9.6}, "colour_CIELAB": {"L*": 73, "a*": 3, "b*": -2, "C*": 3}, "sunlight_absorbed_by_an_opaque_piece_percent": 51, "daylight_through_a_10_nm_film_percent": 29, "width_of_hyperbolic_range_eV": 0.0, "absorption_of_a_small_sphere_in_water_um2_per_um3": {"400 to 700 nm": 13, "700 to 1350 nm": 5.4}, "mean_interband_ε2_from_800_to_2500_nm": 23}, "structure": {"cell": {"a": 4.069, "b": 6.687, "c": 13.469}, "sites": [["Y", "2a", 0, 0, 0], ["Y", "4j", 0.5, 0, 0.3705], ["Ni", "8l", 0, 0.3051, 0.3215], ["Ge", "4h", 0, 0.1932, 0.5], ["Ge", "4i", 0, 0, 0.2176]], "relaxed_in": "r²SCAN", "starting_structure": "a calculated one from the Alexandria database"}, "ground_state": {"method": "r²SCAN", "program": "dft", "energy_above_hull_meV_per_atom": 26, "magnetic_order": "none"}, "notes_on_the_results": {"notes": ["The free electrons' plasma energy is 2.70 eV (3.1 along a, 2.5 along b and 2.4 along c). The plasmon is given for light polarised along a, where the crystal conducts best. That polarisation's ε₁ first rises through zero at 0.69 eV, but with an ε₂ of 22 that is too damped to count as a plasmon. The lowest zero that is sharp, or has little loss, is the plasmon at 16.19 eV.", "For light polarised along a, the ε₂ of the transitions between bands is already over 1 at 0.3 eV, the lowest energy that is looked at, so no onset is given. A clear window, in which it stays under 1 just above the plasmon, is looked for only where the plasmon lies under 5 eV.", "At 633 nm, depending on the polarisation, it reflects 50% along a, 44% along b and 49% along c, a contrast of 6 points.", "The absorption of a small sphere of it in water has no strong, clear peak between 0.5 and 5 eV, but rises to 45 μm² per μm³ by 5 eV. The sphere's plasmon needs ε₁ near −3.5 and a small ε₂.", "From 5.10 eV to 5.89 eV, ε₁ is negative for one polarisation and positive for another, and that is the widest of several such stretches. But to count as hyperbolic it has to be larger in size than ε₂ in both, and no such range is 0.05 eV wide. Within that stretch it comes nearest at 5.76 eV, where ε is −0.24 + 8.5i along a, −1.1 + 8.7i along b and 0.57 + 8.4i along c.", "The remaining notes are on the crystal's structure and ground state.", "Another structure of this formula, one built by analogy with a form of Pr₃Ni₄Ge₄, in space group Immm too but with its atoms arranged differently, lies 19 meV per atom below the crystal."]}, "run_times": {"this_property": ["r²SCAN single point with independent-particle optics (11 atoms, 432 k-points, 172 bands, k·p interpolation between the k-points): 3.5 min on 4 vCPUs (AMD EPYC)."]}}